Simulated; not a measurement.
{"formula": "Ag2GeSiS4", "space_group": "Pmn2_1", "property": "band gap", "method": {"name": "HSE06, without phonons or spin–orbit coupling, but for the values that name the coupling", "program": "dft", "known_error": "In our tests on 80 compounds of Cu or Ag, HSE06 missed the measured gap by 0.35 eV on average, and was usually too narrow."}, "notes": ["HSE06's band edges were sought on its k-mesh, at points where the ground state's bands lie at or near their edges, and where its own levels pointed to a narrower gap. So a place that symmetry doesn't fix is usually taken from those bands, and is only rough.", "Coordinates of k are in the reciprocal axes of the conventional cell."], "values": {"band_gap_eV": 2.52, "gap_type": "indirect", "valence_top_at": "near k = (0.46, 0.5, 0.01)", "conduction_bottom_at": "near k = (0, 0.5, 0.4)", "least_direct_gap_eV": 2.86, "least_direct_gap_at": "zone-boundary point k = (0.5, 0.5, 0.5)", "band_gap_with_spin_orbit_eV": 2.5}, "structure": {"cell": {"a": 8.786, "b": 6.511, "c": 6.09}, "sites": [["Ag", "4b", 0.2518, 0.1948, 0], ["Ge", "2a", 0, 0.2856, 0.4673], ["Si", "2a", 0, 0.6555, 0.9978], ["S", "2a", 0, 0.3481, 0.8667], ["S", "2a", 0, 0.6392, 0.3556], ["S", "4b", 0.2039, 0.8063, 0.9109]], "relaxed_in": "r²SCAN", "starting_structure": "a calculated one from the Alexandria database"}, "ground_state": {"method": "r²SCAN", "program": "dft", "energy_above_hull_meV_per_atom": 40, "band_gap_eV": 2.02, "magnetic_order": "none"}, "notes_on_the_results": {"notes": ["The gap with spin–orbit coupling is HSE06's, less the 0.02 eV that the coupling takes from the gap in r²SCAN on this structure."]}, "run_times": {"this_property": ["HSE06 single point with band energies (16 atoms, 36 k-points, bands at 9 k-points): 68 s on 16 vCPUs (AMD EPYC).", "r²SCAN+SOC single point with band energies (16 atoms, 36 k-points, with a search for the band edges over many further k-points): 94 s on 16 vCPUs (AMD EPYC).", "Together these used 43 vCPU-minutes.", "Of these, the runs added for a study of the band edges with spin–orbit coupling (methods run: r²SCAN+SOC) used 25 vCPU-minutes.", "A calculation may also rest on runs that weren't added for it."]}}